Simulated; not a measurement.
{"formula": "La10Ga5Cl4", "space_group": "I4/mcm", "property": "relaxed structure and formation energy", "method": {"name": "r²SCAN+rVV10", "program": "dft", "known_error": "On compounds with a large volume per atom in our tests, it missed measured formation enthalpies by 0.06 eV per atom and volumes by 1.7% on average. Its competing phases and elements may have used any of our builds. Put on one zero, their energies agreed within 0.13 meV per atom in nine of ten, but about one magnetic run in fifty ended in another state."}, "notes": ["A learned potential took the relaxation's first steps, and DFT finished it. No distortion of lower symmetry was looked for, except any that an order of spins or orbitals brings, so the crystal may be unstable against one.", "The hull is built from a list of measured and predicted phases of these elements, in the same method. Most of those were relaxed by a learned potential and then loosely by DFT, which in a few left the potential's cell as it was.", "The states at the Fermi level are averaged over about 0.1 eV.", "A label such as La1 counts that element's sites, in the structure's order.", "The formation energy is relative to double hcp La, α-Ga and Cl₂ molecules.", "Our list of phases has no other structure of this formula, so none was compared."], "caution": "Some of these results are doubtful; see the notes after them.", "values": {"formation_energy_eV_per_atom": -1.262, "energy_above_hull_meV_per_atom": 0, "cohesive_energy_eV_per_atom": 4.56, "band_gap_eV": 0.0, "states_at_fermi_level_per_eV_per_atom": 0.51, "unenhanced_sommerfeld_coefficient_mJ_per_K2_per_mol_of_atoms": 1.19, "density_g_per_cm3": 6.06, "volume_Å3_per_atom": 27.09, "magnetic_order": "ferrimagnetic", "kind_of_order_is_decided_in_this_method": false, "net_moment_μB_per_formula_unit": 0.16, "dimensions_of_bonding": 3, "is_polar": false, "nearest_neighbours_Å": {"Ga–Ga": 2.73, "La–Cl": 3.0, "La–Ga": 3.09}, "neighbours": {"La1": "1 Cl at 3.12 Å, 5 Ga (1 at 3.12 and 4 at 3.27 Å) and 8 La (4 at 3.38 and 4 at 3.99 Å)", "La2": "5 Ga (2 at 3.25, 1 at 3.28 and 2 at 3.35 Å) and 6 La at 3.38 to 4.09 Å", "La3": "5 Cl (2 at 3.00, 1 at 3.06 and 2 at 3.35 Å), 3 Ga (1 at 3.09 and 2 at 3.13 Å) and 3 La (1 at 3.94 and 2 at 3.99 Å)", "Ga1": "10 La (2 at 3.12 and 8 at 3.35 Å)", "Ga2": "1 Ga at 2.73 Å and 8 La at 3.09 to 3.28 Å", "Cl1": "5 La (4 at 3.00 and 1 at 3.12 Å)", "Cl2": "6 La (2 at 3.06 and 4 at 3.35 Å) [ClLa₆ trigonal prism]"}, "lowest_mixture_of_other_formulas": [{"formula": "La3GaCl3", "space_group": "Pm-3m", "share_of_atoms": 0.491, "formation_energy_eV_per_atom": -1.912, "structure_is_by_analogy": true}, {"formula": "La3Ga2", "space_group": "C2/c", "share_of_atoms": 0.439, "formation_energy_eV_per_atom": -0.59, "structure_is_by_analogy": true}, {"formula": "La3Ga", "space_group": "P2_1/c", "share_of_atoms": 0.07, "formation_energy_eV_per_atom": -0.387, "structure_is_from": "our own calculations"}], "energy_above_that_mixture_meV_per_atom": -37}, "measured": ["Measured at an unlisted temperature: a = 8.047 Å and c = 32.047 Å (Zheng et al., Journal of Alloys and Compounds 338, 165, 2002; COD 1532434). The relaxed volume is 0.8% smaller. In the measured cell, the relaxed fractional coordinates put every atom within 0.07 Å of its measured place.", "Measured: volume 27.30 Å³/atom (diffraction)."], "structure": {"cell": {"a": 8.028, "c": 31.946}, "sites": [["La", "8f", 0, 0, 0.1524], ["La", "16l", 0.1687, 0.6687, 0.2021], ["La", "16l", 0.1735, 0.6735, 0.0689], ["Ga", "4a", 0, 0, 0.25], ["Ga", "16l", 0.1202, 0.6202, 0.3682], ["Cl", "8f", 0, 0, 0.0549], ["Cl", "8h", 0.3603, 0.8603, 0]], "relaxed_in": "r²SCAN+rVV10", "before_relaxation": {"source": "a measured one from the Crystallography Open Database", "space_group": "I4/mcm", "cell": {"a": 8.047, "c": 32.047}, "sites": [["La", "8f", 0, 0, 0.1504], ["La", "16l", 0.1668, 0.6668, 0.2028], ["La", "16l", 0.1745, 0.6745, 0.0689], ["Ga", "4a", 0, 0, 0.25], ["Ga", "16l", 0.1199, 0.6199, 0.3679], ["Cl", "8f", 0, 0, 0.0543], ["Cl", "8h", 0.3605, 0.8605, 0]]}}, "notes_on_the_results": {"notes": ["Through its 1 Cl, La1 shares corners with 4 La (La–Cl–La 81°). Through its 5 Cl, La3 shares a face with 1 La, edges with 6 La, and corners with 8 La (La–Cl–La 81 to 163°). That count leaves out Ga.", "The relaxed crystal is itself among the listed phases, one from the Materials Project, and the Materials Project or the COD lists a sample in its space group.", "The magnetic order is undecided, since the lowest states are too close to rank with confidence. DFT often gives a metal weak moments that the real one lacks, so this one's may not be real."]}, "run_times": {"relaxation_and_ground_state": ["The learned potential PET-MAD, first guess at the structure, which DFT may not use (38 atoms): 12 s on 4 vCPUs (AMD EPYC).", "r²SCAN+rVV10 single point, 16 runs: from 25 s (38 atoms, 36 k-points, light settings) to 14 min (38 atoms, 100 k-points, spin-polarised) on 16 vCPUs (Intel Xeon), summing to 51 min.", "r²SCAN+rVV10 relaxation, 2 runs (38 atoms, 75 k-points): 73 s (6 steps) and 2.8 min (spin-polarised, 5 steps) on 16 vCPUs (Intel Xeon).", "r²SCAN+rVV10 single point with band energies (38 atoms, 100 k-points, bands at 49 k-points, spin-polarised): 5.7 min on 16 vCPUs (Intel Xeon).", "Together these used 16 vCPU-hours."]}}